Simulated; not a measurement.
{"formula": "HfTi2Ni3PdAs4", "space_group": "Pm", "property": "band gap", "method": {"name": "HSE06, without phonons or spin–orbit coupling, but for the values that name the coupling", "program": "dft", "known_error": "In our tests HSE06 closed several narrow gaps, of up to 0.3 eV, and an optical one of 0.75 eV. A zero can also be false where the real crystal has a lower symmetry."}, "structure": {"cell": {"a": 6.368, "b": 3.754, "c": 7.13, "beta": 90.98}, "sites": [["Hf", "1a", 0, 0, 0], ["Ti", "1a", 0.4921, 0, 0.8536], ["Ti", "1b", 0.555, 0.5, 0.4792], ["Ni", "1a", 0.4169, 0, 0.2249], ["Ni", "1a", 0.8772, 0, 0.621], ["Ni", "1b", 0.6653, 0.5, 0.1128], ["Pd", "1b", 0.1717, 0.5, 0.7254], ["As", "1a", 0.2758, 0, 0.5245], ["As", "1a", 0.7876, 0, 0.3054], ["As", "1b", 0.2906, 0.5, 0.0705], ["As", "1b", 0.7684, 0.5, 0.7941]], "relaxed_in": "r²SCAN", "starting_structure": "a calculated one from the Open Quantum Materials Database"}, "values": {"band_gap_eV": 0.0, "band_gap_with_spin_orbit_eV": 0.0}, "ground_state": {"method": "r²SCAN", "program": "dft", "energy_above_hull_meV_per_atom": 31, "band_gap_eV": 0.0, "band_gap_with_spin_orbit_eV": 0.0, "magnetic_order": "none"}, "notes_on_the_results": {"notes": ["The valence and conduction bands overlap, by at least 0.38 eV.", "When HSE06 is made self-consistent with spin–orbit coupling, any gap is still under 0.05 eV."]}, "run_times": {"this_property": ["HSE06 single point with band energies (11 atoms, 105 k-points, bands at 11 k-points): 47 s on 16 vCPUs (Intel Xeon).", "HSE06+SOC single point with band energies (11 atoms, 105 k-points, bands at 5 k-points): 5.0 min on 32 vCPUs (Intel Xeon).", "Together these used 2.9 vCPU-hours."]}}